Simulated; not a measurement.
{"formula": "Bi", "space_group": "Im-3m", "property": "phonon-limited electrical resistivity", "method": {"name": "An attempt at harmonic phonons and their coupling to the electrons by linear response in PBEsol, with spin–orbit coupling", "program": "dft", "known_error": "In our tests on 16 heavy metals it gave 0.6 to 1.3 times the measured resistivities, and typically 0.85 times."}, "notes": ["The second relaxation and the linear response have no dispersion forces.", "The second relaxation has no spin–orbit coupling.", "It's in PBEsol since we don't run r²SCAN's linear response with spin–orbit coupling."], "caution": "The crystal's structure or ground state is in some doubt; see the notes after the results.", "values": {"resistivity_300K_microohm_cm": null}, "structure": {"cell": {"a": 3.939}, "sites": [["Bi", "2a", 0, 0, 0]], "relaxed_in": "r²SCAN+rVV10", "starting_structure": "a calculated one from the Materials Project"}, "ground_state": {"method": "r²SCAN+rVV10", "program": "dft", "energy_above_hull_meV_per_atom": 187, "magnetic_order": "none"}, "notes_on_the_results": {"notes": ["No value is given. In PBEsol it has an imaginary harmonic phonon, of 3.0i meV at q = (0.5, 0.5, 0) in the reciprocal axes of the cell that is given. The crystal may distort, or be held by its atoms' own motion, or the functional may be wrong. A mode this small can also come from too few k-points. In that phonon, Bi has 100% of the atoms' mean square displacement. Of the mean square motion between Bi and its nearest neighbours (Bi), 33% is along the bonds and the rest across them. For the linear response, the crystal was first relaxed again in PBEsol, where its volume is 1.7% smaller.", "The remaining notes are on the crystal's structure and ground state.", "Another structure of this formula, a measured one (COD 9009658) in space group R-3m, lies 187 meV per atom below the crystal."]}, "run_times": {"this_property": ["PBEsol single point (1 atom, 7×7×7 k-mesh): 2 s on 4 vCPUs (AMD EPYC).", "PBEsol relaxation, 2 runs (1 atom): 4 s (15×15×15 k-mesh, 5 steps) and 6 s (20×20×20 k-mesh, 4 steps) on 4 vCPUs (AMD EPYC).", "PBEsol+SOC DFPT electron–phonon coupling with its ground state, Boltzmann resistivity and Eliashberg equations, stopped early after an imaginary phonon (1 atom, 12×12×12 k-mesh, 4×4×4 q-mesh): 46 s on 16 vCPUs (Intel Xeon).", "Together these used 13 vCPU-minutes."]}}